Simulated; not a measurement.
{"formula": "Sn2TeS3", "space_group": "C2/m", "property": "one free layer's structure and bands, and the energy to peel it off the crystal", "method": {"name": "r²SCAN+rVV10, with HSE06 for the gap that is marked so", "program": "dft", "known_error": "In our tests its exfoliation energies lay within the wide scatter of measurements for three crystals and 35% under the one measurement for a fourth, the gaps of 11 monolayers were on average a fifth narrower than tunnelling spectra give on a substrate (which itself narrows them), and the ionisation energies of three dichalcogenides were within 0.15 eV of the usual values on a substrate, so that with the narrow gaps their affinities came out 0.4 to 0.6 eV too large, while wide-gap BN's ionisation energy was 1.5 eV too small. Those tests were all without HSE06."}, "notes": ["Here k is in the reciprocal vectors of the layer's cell.", "The layer's other figures leave out spin–orbit coupling.", "The shortest contact between the crystal's layers is Te–S.", "The layer was relaxed with about 14 Å of vacuum between its images, keeping its symmetry, and wasn't tested for distortions or unstable vibrations. Its cell is converged to about 0.3% by its stress, with any steps made between relaxations in fixed cells.", "The space group and the ground state are the bulk crystal's, as are the sizes of the errors in the later notes, though their warnings about the method hold for the layer too.", "The remaining notes are on the crystal's structure and ground state.", "Without spin–orbit coupling, a narrow gap in r²SCAN+rVV10 of a compound of Sb, Te, Hg or Tl can be too wide as well as too narrow."], "caution": "Some of these results are doubtful; see the notes after them.", "values": {"exfoliation_energy_meV_per_Å2": 16.3, "exfoliation_energy_meV_per_atom": 67, "layer_band_gap_eV": 0.88, "layer_gap_is_direct": null, "layer_least_direct_gap_eV": 0.89, "layer_least_direct_gap_at": "Γ", "layer_band_gap_hse06_eV": 1.27, "layer_band_gap_with_spin_orbit_eV": 0.84, "layer_ionisation_energy_eV": 6.21, "layer_electron_affinity_eV": 5.33, "layer_magnetic_order": "none", "layer_thickness_between_outermost_nuclei_Å": 3.72, "layer_strain_when_freed_percent": {"least": -0.3, "greatest": -0.2}, "layer_spacing_in_the_crystal_Å": 6.26, "shortest_contact_between_layers_Å": 3.69}, "structure": {"free_layer": {"layer_group_in_its_standard_setting": "c2/m11", "cell": {"a": 7.523, "b": 7.526, "gamma": 119.99}, "columns": ["element", "x", "y", "height_Å"], "atoms": [["Sn", 0.252, 0.5039, -0.015], ["Sn", 0.2551, 0.0, 0.0], ["Sn", 0.7449, 0.0, 0.0], ["Sn", 0.748, 0.4961, 0.015], ["Te", 0.0825, 0.1651, -1.861], ["Te", 0.9175, 0.8349, 1.861], ["S", 0.5832, 0.1664, -1.433], ["S", 0.0825, 0.6673, -1.424], ["S", 0.5848, 0.6673, -1.424], ["S", 0.4152, 0.3327, 1.424], ["S", 0.9175, 0.3327, 1.424], ["S", 0.4168, 0.8336, 1.433]], "relaxed_in": "r²SCAN+rVV10"}, "bulk_crystal": {"cell": {"a": 12.514, "b": 7.539, "c": 9.026, "beta": 133.59}, "sites": [["Sn", "4g", 0, 0.2456, 0], ["Sn", "4i", 0.2509, 0, 0.4963], ["Te", "4i", 0.4339, 0, 0.1658], ["S", "4i", 0.0287, 0, 0.8306], ["S", "8j", 0.2196, 0.2469, 0.6673]], "relaxed_in": "r²SCAN+rVV10", "starting_structure": "a calculated one from the Open Quantum Materials Database"}}, "ground_state": {"method": "r²SCAN+rVV10", "program": "dft", "energy_above_hull_meV_per_atom": 40, "magnetic_order": "none"}, "notes_on_the_results": {"notes": ["The layer's gap comes out indirect, with its valence top at a point near k = (0, 0.25) and its conduction bottom at Γ, but by under 0.1 eV, too little for the method to settle.", "In HSE06, by the DFT code, at the same positions and without spin–orbit coupling, the layer's gap is 1.27 eV, direct or nearly so. The crystal's gap in HSE06 is 1.06 eV.", "In the DFT code's r²SCAN+rVV10, the layer's gap is 0.84 eV with spin–orbit coupling and 0.88 eV without.", "The remaining notes are on the crystal's structure and ground state.", "The crystal's relaxation moved far from the starting structure.", "The crystal's relaxation began in space group P-1 with 12 atoms in the primitive cell, and ended within 0.03 Å of the higher symmetry of space group C2/m."]}, "run_times": {"this_property": ["r²SCAN+rVV10 single point, 6 runs (12 atoms, 96 k-points): 9 to 21 s each on 16 vCPUs, summing to 83 s.", "r²SCAN+rVV10 single point, 3 runs (12 atoms, 16 k-points, cell with vacuum): 18 to 26 s each on 4 vCPUs (AMD EPYC), summing to 62 s.", "r²SCAN+rVV10 relaxation in a fixed cell, 4 runs (12 atoms, 16 k-points, cell with vacuum): from 10 s to 14 s (both of those: 5 steps) on 16 vCPUs (AMD EPYC), summing to 47 s.", "r²SCAN+rVV10 single point with band energies, 4 runs (12 atoms, 16 k-points, cell with vacuum): from 16 s to 19 s (both of those: bands at 42 k-points) on 16 vCPUs (AMD EPYC), summing to 72 s.", "HSE06 single point with band energies, 2 runs (12 atoms, bands at 4 k-points): 28 s (9 k-points, cell with vacuum) and 33 s (4×4×4 k-mesh) on 32 vCPUs (AMD EPYC).", "r²SCAN+rVV10+SOC single point with band energies (12 atoms, 16 k-points, bands at 12 k-points, cell with vacuum): 24 s on 16 vCPUs (AMD EPYC).", "Together these used 97 vCPU-minutes."]}}